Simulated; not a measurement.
{"formula": "BaMgAuGa2", "space_group": "Imm2", "property": "Mössbauer parameters", "of": {"nucleus": "197Au"}, "method": {"name": "r²SCAN", "program": "dft", "known_error": "Those of linear gold(I) were 11 to 38% too small, and those of square-planar gold(III) up to 1.9 mm/s off, most of all where the measured one is near zero."}, "notes": ["Spin–orbit coupling is left out, which can move the gradients at and beside Au. In our tests it moved some heavy elements' by next to nothing, and Bi's in Bi₂Se₃ by over half.", "The line was fitted to shifts from −1.47 to +2.45 mm/s, so one outside that range may be further off."], "values": {"sites": {"Au": {"isomer_shift_mm_per_s": null, "quadrupole_splitting_mm_per_s": 2.36, "Vzz_1e21_V_per_m2": 22.1, "asymmetry": 0.16, "Vzz_axis": "along a"}}}, "structure": {"cell": {"a": 4.446, "b": 4.626, "c": 11.5}, "sites": [["Ba", "2a", 0, 0, 0], ["Mg", "2b", 0, 0.5, 0.2519], ["Au", "2a", 0, 0, 0.6177], ["Ga", "2a", 0, 0, 0.3828], ["Ga", "2b", 0, 0.5, 0.7517]], "relaxed_in": "r²SCAN", "starting_structure": "a calculated one from the Alexandria database"}, "ground_state": {"method": "r²SCAN", "program": "dft", "energy_above_hull_meV_per_atom": 30, "magnetic_order": "none"}, "notes_on_the_results": {"notes": ["The parameters are for atoms at rest. Velocities are for the γ ray of 77.3 keV. The splitting has the sign of eQVzz, for the ground level's tabulated quadrupole moment Q of +547 mb (Stone, IAEA, INDC(NDS)-0833, 2021).", "At Au the isomer shift comes out as +5.17 mm/s.", "By Löwdin's projections in the DFT code, Au's d orbitals hold 9.67 electrons, and dxy + dx²−y² − (dxz + dyz)/2 − dz² is −0.02, with z along the axis of Vzz. These counts move charge from anions to cations, so they compare only between sites with like neighbours, and to about 0.03 electron. A positive imbalance makes Vzz more positive, but uneven p orbitals, which aren't counted, often outweigh it.", "The isomer shift is against a source in Pt, from the density at the nucleus by a straight line that is fitted to the measured shifts of 12 sites. It misses those by nearly a fifth of their range, so the shift isn't given as a value."]}, "run_times": {"this_property": ["r²SCAN single point with electric field gradients (5 atoms, 3,600 k-points): 2.8 min on 4 vCPUs (Intel Xeon).", "r²SCAN single point with electric field gradients on a coarser k-mesh as a check (5 atoms, 1,600 k-points): 75 s on 4 vCPUs (Intel Xeon).", "r²SCAN single point (5 atoms, 864 k-points): 42 s on 4 vCPUs (AMD EPYC).", "Together these used 19 vCPU-minutes."]}}